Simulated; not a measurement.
{"formula": "VCrNiPt", "space_group": "Pmmm", "property": "relaxed structure and formation energy", "method": {"name": "r²SCAN", "program": "dft", "known_error": "On magnetic metals in our tests, it missed measured formation enthalpies by 0.08 eV per atom and volumes by 2% on average. Its competing phases and elements may have used any of our builds. Put on one zero, their energies agreed within 0.13 meV per atom in nine of ten, but about one magnetic run in fifty ended in another state."}, "notes": ["A learned potential took the relaxation's first steps, and DFT finished it. No distortion of lower symmetry was looked for, except any that an order of spins or orbitals brings, so the crystal may be unstable against one.", "The values with spin–orbit coupling rest on a further run, with no atom moved and the spins started along c. All the others leave it out.", "The hull is built from a list of measured and predicted phases of these elements, in the same method. Most of those were relaxed by a learned potential and then loosely by DFT, which in a few left the potential's cell as it was.", "In our tests the cohesive energies of 22 transition metals missed by 0.4 eV per atom on average, and a compound carries its elements' errors in proportion.", "The states at the Fermi level are averaged over about 0.1 eV.", "Our list of phases has no other structure of this formula, so none was compared.", "r²SCAN puts the magnetic metals Cr, Fe and Co too low in energy beside many of their compounds, so one that has been made can seem unstable, most of all where that element is among its competing phases. In our tests, the formation energies of CoSb, Co₂P, Zr₂Co, HfCo₂, FeGe, FeSi and Cr₃Si lay about 0.1 to 0.2 eV per atom above measured ones, but those of Pt's alloys with Cr or Fe (CrPt₃, FePt, FePt₃ and Fe₃Pt) lay about as far below.", "r²SCAN can give a metal moments that are too large, or that the real one lacks, and can choose the wrong order."], "values": {"formation_energy_eV_per_atom": -0.328, "energy_above_hull_meV_per_atom": 52, "cohesive_energy_eV_per_atom": 4.95, "band_gap_eV": 0.0, "states_at_fermi_level_per_eV_per_atom": 0.74, "unenhanced_sommerfeld_coefficient_mJ_per_K2_per_mol_of_atoms": 1.74, "density_g_per_cm3": 11.36, "volume_Å3_per_atom": 13.04, "magnetic_order": "ferrimagnetic", "kind_of_order_is_decided_in_this_method": true, "net_moment_μB_per_formula_unit": 1.48, "formation_energy_with_spin_orbit_eV_per_atom": -0.328, "band_gap_with_spin_orbit_eV": 0.0, "states_at_fermi_level_with_spin_orbit_per_eV_per_atom": 0.75, "dimensions_of_bonding": 3, "is_polar": false, "nearest_neighbours_Å": {"Ni–Pt": 2.62, "V–Cr": 2.62}, "neighbours": {"V": "4 Cr at 2.62 Å, 4 Pt at 2.65 Å and 4 Ni at 2.66 Å [cuboctahedron]", "Cr": "4 V at 2.62 Å, 4 Ni at 2.65 Å and 4 Pt at 2.66 Å [cuboctahedron]", "Ni": "4 Pt at 2.62 Å, 4 Cr at 2.65 Å and 4 V at 2.66 Å [cuboctahedron]", "Pt": "4 Ni at 2.62 Å, 4 V at 2.65 Å and 4 Cr at 2.66 Å [cuboctahedron]"}, "shortest_distances_of_other_pairs_Å": {"V–V": 3.69, "Cr–Cr": 3.69, "Ni–Ni": 3.69, "Pt–Pt": 3.69}, "lowest_mixture_of_other_formulas": [{"formula": "VNi3", "space_group": "I4/mmm", "share_of_atoms": 0.333, "formation_energy_eV_per_atom": -0.223, "structure_is_from": "the Materials Project"}, {"formula": "VPt", "space_group": "Pmma", "share_of_atoms": 0.333, "formation_energy_eV_per_atom": -0.678, "structure_is_from": "the Materials Project"}, {"formula": "CrPt", "space_group": "P4/mmm", "share_of_atoms": 0.167, "formation_energy_eV_per_atom": -0.477, "structure_is_from": "the Materials Project"}, {"formula": "Cr", "share_of_atoms": 0.167}], "energy_above_that_mixture_meV_per_atom": 52}, "structure": {"cell": {"a": 3.687, "b": 3.721, "c": 3.801}, "sites": [["V", "1a", 0, 0, 0], ["Cr", "1f", 0.5, 0.5, 0], ["Ni", "1g", 0, 0.5, 0.5], ["Pt", "1d", 0.5, 0, 0.5]], "relaxed_in": "r²SCAN", "before_relaxation": {"source": "a calculated one from the Alexandria database", "space_group": "Pmmm", "cell": {"a": 3.667, "b": 3.671, "c": 3.855}, "sites": [["V", "1a", 0, 0, 0], ["Cr", "1f", 0.5, 0.5, 0], ["Ni", "1g", 0, 0.5, 0.5], ["Pt", "1d", 0.5, 0, 0.5]]}}, "notes_on_the_results": {"notes": ["The formation energy is relative to bcc V, antiferromagnetic bcc Cr, ferromagnetic fcc Ni and fcc Pt."]}, "run_times": {"relaxation_and_ground_state": ["The learned potential PET-OMat, first guess at the structure, which DFT may not use (4 atoms): 7 s on 4 vCPUs (AMD EPYC).", "r²SCAN single point (4 atoms, 200 k-points, spin-polarised): 14 s on 4 vCPUs (AMD EPYC).", "r²SCAN relaxation, 4 runs (spin-polarised): from 12 s (4 atoms, 700 k-points, 6 steps) to 59 s (8 atoms, 880 k-points, 9 steps) on 16 vCPUs (AMD EPYC), summing to 2.1 min.", "r²SCAN single point, 12 runs (light settings): from 8 s (4 atoms, 896 k-points) to 34 s (8 atoms, 448 k-points, spin-polarised) on 4 vCPUs (AMD EPYC), summing to 3.9 min.", "r²SCAN single point, 3 runs (8 atoms, spin-polarised): from 15 s (432 k-points, light settings) to 28 s (880 k-points) on 16 vCPUs (AMD EPYC), summing to 64 s.", "r²SCAN single point with band energies (4 atoms, 4,056 k-points, bands at 629 k-points, spin-polarised): 14 s on 16 vCPUs (AMD EPYC).", "r²SCAN single point with density of states (4 atoms, 2,662 k-points, spin-polarised): 16 s on 16 vCPUs (AMD EPYC).", "r²SCAN+SOC single point with density of states (4 atoms, 2,662 k-points): 37 s on 16 vCPUs (AMD EPYC).", "Together these used 85 vCPU-minutes."]}}